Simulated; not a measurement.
{"formula": "Y2CoMnO6", "space_group": "P2_1/c", "property": "band gap", "method": {"name": "HSE06, without phonons or spin–orbit coupling", "program": "dft", "known_error": "In our tests on 44 magnetic insulators of 3d metals, HSE06 missed the measured gap, mostly an edge of absorption, by 0.7 eV on average, and was usually too wide."}, "notes": ["The least direct gap is taken within one spin.", "Excitations within a partly filled d shell can absorb light far below this gap.", "Coordinates of k are in the reciprocal axes of the conventional cell.", "The remaining notes are on the crystal's structure and ground state.", "r²SCAN+U can choose the wrong magnetic order, or give one to a crystal that really has none."], "structure": {"cell": {"a": 5.243, "b": 5.577, "c": 9.138, "beta": 124.7}, "sites": [["Y", "4e", 0.2293, 0.0717, 0.749], ["Co", "2a", 0, 0, 0], ["Mn", "2d", 0.5, 0, 0.5], ["O", "4e", 0.1517, 0.1861, 0.4482], ["O", "4e", 0.2614, 0.7096, 0.4416], ["O", "4e", 0.368, 0.0378, 0.2592]], "relaxed_in": "r²SCAN+U (U = 2.3 eV on Co and 1.7 eV on Mn)", "starting_structure": "a calculated one from the Materials Project"}, "values": {"band_gap_eV": 2.6, "gap_type": "between opposite spins", "valence_top_at": "Γ", "conduction_bottom_at": "zone-boundary point k = (0.5, 0.5, −0.5)", "least_direct_gap_eV": 3.04, "least_direct_gap_at": "zone-boundary point k = (0, 0.5, 0.5)", "sizes_of_the_largest_moments_within_atomic_spheres_μB": {"Mn": 2.72, "Co": 2.57}}, "ground_state": {"method": "r²SCAN+U", "program": "dft", "energy_above_hull_meV_per_atom": 0, "band_gap_eV": 1.85, "magnetic_order": "ferromagnetic"}, "notes_on_the_results": {"notes": ["The valence top is in the minority spin, and the conduction bottom in the other."]}, "run_times": {"this_property": ["HSE06 single point with band energies (20 atoms, 36 k-points, bands at 6 k-points, spin-polarised): 12 min on 16 vCPUs (AMD EPYC)."]}}